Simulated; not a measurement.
{"formula": "C15H23AlSi", "space_group": "P-1", "property": "orbital make-up of the electronic states", "method": {"name": "r²SCAN+rVV10, with Löwdin's projections of the states", "program": "our DFT code", "known_error": "In our tests on 61 crystals, our DFT code and VASP agreed within 0.05 eV on a centre and 1 point on a share nine times in ten, but another choice of orbitals often changes a share by 10 to 60% of itself, and typically moves a centre by 0.1 eV, or by 0.3 for an early metal's d and 0.7 for a metal's p."}, "notes": ["Our DFT code projects the states on free atoms' orbitals, made orthogonal by Löwdin's method, and our own script averages over energy, so counts and shares are approximate.", "A shell's centre is the mean energy of the middle 80% of its filled states, over all its element's atoms, and its marks are the means around their 10% and 90% points. Its count includes its share of the bonds, so a formally empty shell has one too.", "Energies are from the valence-band top, and states are counted down to −12 eV, or −17 for Al 3p, Si 3p and C 2p. A shell may have gaps between its marks, so its centre is a mean and needn't be a level. Weight in a distant band can pull a mark far out, and the centre too.", "The shares of the highest filled and the lowest empty state are means over any states that are degenerate with them. Those within 0.3 eV can differ, since a flatter band nearby can outweigh that state.", "The rest of the states lies in shells that aren't named, such as most elements' outer s, or in no orbital, as between the atoms.", "The remaining notes are on the crystal's structure and ground state.", "In a crystal of molecules, the gap in r²SCAN+rVV10 was typically 35 to 45% narrower than by G₀W₀ in our tests."], "values": {"filled_shells": {"Al 3p": {"electrons_per_atom": 1.3, "centre_eV": null, "lower_mark_eV": null, "upper_mark_eV": -0.2}, "Si 3p": {"electrons_per_atom": 1.9, "centre_eV": -4.49, "lower_mark_eV": null, "upper_mark_eV": -1.5}, "C 2p": {"electrons_per_atom": 3.3, "centre_eV": -4.38, "lower_mark_eV": -9.4, "upper_mark_eV": -1.2}, "H 1s": {"electrons_per_atom": 0.6, "centre_eV": -4.66, "lower_mark_eV": -8.0, "upper_mark_eV": -2.4}}, "shares_within_0.3_eV_of_the_valence_band_top_percent": {"C 2p": 69, "H 1s": 13, "Al 3p": 11, "Si 3p": 1, "the rest": 5}, "shares_within_0.3_eV_of_the_conduction_band_bottom_percent": {"C 2p": 84, "Al 3p": 7, "H 1s": 1, "Si 3p": 1, "the rest": 7}, "shares_of_the_highest_filled_state_percent": {"C 2p": 69, "H 1s": 14, "Al 3p": 11, "Si 3p": 1, "the rest": 5}, "shares_of_the_lowest_empty_state_percent": {"C 2p": 83, "Al 3p": 9, "H 1s": 1, "Si 3p": 1, "the rest": 6}}, "structure": {"cell": {"a": 9.07, "b": 9.282, "c": 10.426, "alpha": 94.96, "beta": 101.47, "gamma": 118.96}, "sites": [["Al", "2i", 0.119, 0.0616, 0.1159], ["Si", "2i", 0.1273, 0.3795, 0.3378], ["C", "2i", 0.0562, 0.5776, 0.709], ["C", "2i", 0.0873, 0.2404, 0.4622], ["C", "2i", 0.1461, 0.2808, 0.1832], ["C", "2i", 0.1491, 0.1294, 0.9301], ["C", "2i", 0.1856, 0.3707, 0.0865], ["C", "2i", 0.2103, 0.3053, 0.9643], ["C", "2i", 0.2109, 0.0793, 0.8318], ["C", "2i", 0.2729, 0.9626, 0.3348], ["C", "2i", 0.2493, 0.8255, 0.1088], ["C", "2i", 0.2837, 0.9874, 0.1928], ["C", "2i", 0.3093, 0.4161, 0.8916], ["C", "2i", 0.3148, 0.1915, 0.7629], ["C", "2i", 0.3338, 0.5877, 0.4176], ["C", "2i", 0.36, 0.3592, 0.7907], ["C", "2i", 0.4689, 0.1288, 0.2003], ["H", "2i", 0.022, 0.4788, 0.7669], ["H", "2i", 0.0369, 0.8794, 0.5737], ["H", "2i", 0.0836, 0.5352, 0.6203], ["H", "2i", 0.0867, 0.3025, 0.5558], ["H", "2i", 0.1427, 0.863, 0.3358], ["H", "2i", 0.1217, 0.7172, 0.1041], ["H", "2i", 0.1777, 0.6887, 0.7701], ["H", "2i", 0.191, 0.2107, 0.4871], ["H", "2i", 0.1739, 0.9481, 0.8067], ["H", "2i", 0.2111, 0.4998, 0.096], ["H", "2i", 0.3046, 0.0782, 0.4003], ["H", "2i", 0.2536, 0.8362, 0.0057], ["H", "2i", 0.3181, 0.6548, 0.5005], ["H", "2i", 0.3676, 0.9271, 0.3806], ["H", "2i", 0.352, 0.5487, 0.9179], ["H", "2i", 0.3504, 0.7965, 0.1522], ["H", "2i", 0.3576, 0.1473, 0.6863], ["H", "2i", 0.3652, 0.6678, 0.3445], ["H", "2i", 0.4387, 0.4468, 0.736], ["H", "2i", 0.4466, 0.5742, 0.4568], ["H", "2i", 0.4342, 0.9019, 0.7494], ["H", "2i", 0.5022, 0.2502, 0.2576], ["H", "2i", 0.4867, 0.1454, 0.1007]], "relaxed_in": "r²SCAN+rVV10", "starting_structure": "a measured one from the Crystallography Open Database"}, "ground_state": {"method": "r²SCAN+rVV10", "program": "our DFT code", "energy_above_hull_meV_per_atom": 120, "magnetic_order": "none"}, "notes_on_the_results": {"notes": ["Part of Al 3p lies far down, among the s bands, which pull its lower mark down to −13.5 eV, and can pull its centre too, which comes out at −3.84 eV, so neither is given as a value.", "Part of Si 3p lies far down, among the s bands, which pull its lower mark down to −12.2 eV, so that isn't given as a value.", "The remaining notes are on the crystal's structure and ground state.", "Its volume ends 6% smaller than in the measured structure from which it began. The calculation leaves out thermal and zero-point expansion."]}, "run_times": {"this_property": ["Our DFT code, r²SCAN+rVV10 single point with density of states (80 atoms, 48 k-points, 336-point k-mesh for the density of states): 5.0 min on 16 vCPUs (Intel Xeon)."]}}